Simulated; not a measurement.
{"formula": "MnTiV4O12", "space_group": "C2", "property": "relaxed structure and formation energy", "method": {"name": "r²SCAN+U (U = 1.7 eV on Mn, 1.4 eV on Ti and 1 eV on V)", "program": "dft", "known_error": "On oxides and halides with a U in our tests, it missed measured formation enthalpies by 0.03 eV per atom and volumes by 1% on average. Its competing phases and elements may have used one too. Put on one zero, their energies agreed within 0.13 meV per atom in nine of ten, but about one magnetic run in fifty ended in another state."}, "notes": ["A learned potential took the relaxation's first steps, and DFT finished it. No distortion of lower symmetry was looked for, except any that an order of spins or orbitals brings, so the crystal may be unstable against one.", "The hull is built from a list of measured and predicted phases of these elements, in the same method. Most of those were relaxed by a learned potential and then loosely by DFT, which in a few left the potential's cell as it was.", "The energies of the metals with a U, and of O₂, F₂ and Cl₂, each have a shift that is fitted to measured formation enthalpies.", "A label such as V1 counts that element's sites, in the structure's order.", "The formation energy is relative to Mn's fitted energy, Ti's fitted energy, V's fitted energy and O₂'s fitted energy.", "Our list of phases has no other structure of this formula, so none was compared.", "In our tests on oxides, the gap in r²SCAN with a U missed measured ones by 0.5 eV on average, and was about as often too wide as too narrow.", "r²SCAN+U can choose the wrong magnetic order, or give one to a crystal that really has none."], "caution": "Some of these results are doubtful; see the notes after them.", "structure": {"cell": {"a": 10.504, "b": 8.954, "c": 5.562, "beta": 107.86}, "sites": [["Mn", "2a", 0, -0.0038, 0], ["Ti", "2b", 0, 0.1739, 0.5], ["V", "4c", 0.2193, 0.6921, 0.0511], ["V", "4c", 0.2197, 0.4872, 0.5696], ["O", "4c", 0.1051, 0.0282, 0.3983], ["O", "4c", 0.1082, 0.1688, 0.8616], ["O", "4c", 0.1272, 0.3317, 0.4704], ["O", "4c", 0.1545, 0.6289, 0.746], ["O", "4c", 0.162, 0.5933, 0.2539], ["O", "4c", 0.1835, 0.879, 0.0763]], "relaxed_in": "r²SCAN+U (U = 1.7 eV on Mn, 1.4 eV on Ti and 1 eV on V)", "before_relaxation": {"source": "a calculated one from the Alexandria database", "space_group": "C2", "cell": {"a": 10.671, "b": 9.176, "c": 5.655, "beta": 107.48}, "sites": [["Mn", "2a", 0, 0, 0], ["Ti", "2b", 0, 0.1982, 0.5], ["V", "4c", 0.2214, 0.6909, 0.0558], ["V", "4c", 0.229, 0.4897, 0.5748], ["O", "4c", 0.1039, 0.0321, 0.3947], ["O", "4c", 0.1063, 0.1688, 0.8569], ["O", "4c", 0.126, 0.3317, 0.4733], ["O", "4c", 0.1603, 0.6295, 0.7497], ["O", "4c", 0.1639, 0.5877, 0.2544], ["O", "4c", 0.1805, 0.8752, 0.0815]]}}, "values": {"formation_energy_eV_per_atom": -2.48, "energy_above_hull_meV_per_atom": 58, "band_gap_eV": 0.99, "gap_is_direct": true, "least_direct_gap_eV": 0.99, "density_g_per_cm3": 3.33, "volume_Å3_per_atom": 13.83, "magnetic_order": "ferromagnetic", "kind_of_order_is_decided_in_this_method": false, "net_moment_μB_per_formula_unit": 7.0, "dimensions_of_bonding": 3, "is_polar": true, "nearest_neighbours_Å": {"V–O": 1.68, "Ti–O": 1.9, "Mn–O": 2.12}, "neighbours": {"Mn": "6 O (2 at 2.12, 2 at 2.17 and 2 at 2.19 Å)", "Ti": "6 O (2 at 1.90, 2 at 1.98 and 2 at 1.99 Å) [TiO₆ octahedron, angles 84 to 97°]", "V1": "4 O at 1.68 to 1.74 Å [VO₄ tetrahedron]", "V2": "5 O at 1.69 to 2.15 Å [VO₅ trigonal bipyramid]", "O1 and O2": "1 V at 1.74 to 1.83 Å, 1 Ti at 1.90 to 1.98 Å and 1 Mn at 2.17 to 2.19 Å", "O3": "1 V at 1.69 Å and 1 Ti at 1.99 Å (V–O–Ti 153°)", "O4": "2 V at 1.72 and 1.86 Å (130° apart)", "O5": "2 V at 1.68 and 1.92 Å (143° apart)", "O6": "2 V at 1.73 and 2.15 Å and 1 Mn at 2.12 Å"}, "shortest_distances_of_other_pairs_Å": {"Mn–V": 3.18, "Mn–Ti": 3.2, "Ti–V": 3.23, "V–V": 3.25}, "lowest_mixture_of_other_formulas": [{"formula": "MnV2O6", "space_group": "C2/m", "share_of_atoms": 0.5, "formation_energy_eV_per_atom": -2.333, "structure_is_from": "the Materials Project"}, {"formula": "VO2", "space_group": "P2_1/c", "share_of_atoms": 0.333, "formation_energy_eV_per_atom": -2.465, "structure_is_from": "our own calculations"}, {"formula": "TiO2", "space_group": "I4_1/amd", "share_of_atoms": 0.167, "formation_energy_eV_per_atom": -3.301, "structure_is_from": "the Materials Project"}], "energy_above_that_mixture_meV_per_atom": 58}, "notes_on_the_results": {"notes": ["Another state ties with parallel spins, which are shown by convention.", "Through its 6 O, Mn shares edges with 2 Ti and 2 V, and corners with 4 V. Through its 6 O, Ti shares edges with 2 Mn, and corners with 6 V. Through its 4 O, V1 shares corners with 2 Mn, 1 Ti and 3 V (V–O–V 117 to 143°). Through its 5 O, V2 shares an edge with 1 Mn, and corners with 2 Ti and 3 V (V–O–V 117 to 143°).", "The TiO₂ in the mixture lies 8 meV per atom below its usual form, which is in space group P4_2/mnm (COD 9001681).", "The magnetic order is undecided, since the lowest states are too close to rank with confidence.", "The gap depends on the order: in r²SCAN+U and on the same k-points, another state, with opposed spins and no net moment, has a gap that is 0.27 eV wider.", "Occupations of the d shells' natural orbitals, out of 1 for each spin, with U = 1.7 eV on Mn and 1.4 eV on Ti and 1 eV on V: Mn, majority 0.99 × 3, 0.97 × 2 and minority 0.09, 0.08, 0.04, 0.03 × 2; Ti, majority 0.30, 0.29, 0.18, 0.16, 0.15 and minority 0.29, 0.28, 0.17, 0.15, 0.14; V1, majority 0.38, 0.37, 0.35, 0.31, 0.29 and minority 0.35, 0.33, 0.32, 0.27, 0.26; V2, majority 0.95, 0.35, 0.31, 0.26, 0.23 and minority 0.30, 0.26, 0.23, 0.19, 0.10.", "The electrons with a U may settle in several states, and this is the lowest that a search found in this cell.", "The band gap is direct, at the zone-boundary point k = (0, 0, 0.5). Both edges of the gap belong to the majority spin. Here k is in the reciprocal axes of the conventional cell."]}, "run_times": {"relaxation_and_ground_state": ["The learned potential PET-OMat, first guess at the structure, which DFT may not use (18 atoms): 9 s on 4 vCPUs (AMD EPYC).", "r²SCAN+U single point, 9 runs (18 atoms, spin-polarised): from 23 s (36 k-points) to 50 s (30 k-points, light settings) on 4 vCPUs, summing to 4.5 min.", "r²SCAN+U single point, 16 runs (spin-polarised): from 14 s (18 atoms, 4×4×4 k-mesh, light settings) to 82 s (72 atoms, 16 k-points, light settings) on 16 vCPUs (AMD EPYC), summing to 9.6 min.", "r²SCAN+U search for the lowest filling of the orbitals, 2 runs (18 atoms, 12 k-points, spin-polarised, light settings): 12 to 50 s each on 4 vCPUs (AMD EPYC).", "r²SCAN+U relaxation (18 atoms, 36 k-points, spin-polarised, 14 steps): 52 s on 16 vCPUs (AMD EPYC).", "r²SCAN+U single point with band energies, 3 runs (18 atoms, 168 k-points, spin-polarised): from 35 s (bands at 17 k-points) to 48 s (bands at 34 k-points) on 16 vCPUs (AMD EPYC), summing to 2.1 min.", "Together these used 3.7 vCPU-hours."]}}